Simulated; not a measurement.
{"formula": "Ba6PdSb2N", "space_group": "P2_1/c", "property": "band gap", "method": {"name": "HSE06, without phonons or spin–orbit coupling", "program": "dft", "known_error": "In our tests HSE06 left no gap in two magnets that are measured to have one of about 1 eV or more."}, "notes": ["The calculation keeps the crystal's symmetry, so it could miss a gap that needs orbitals or charges to order, or atoms to pair."], "caution": "The crystal's structure or ground state is in some doubt; see the notes after the results.", "values": {"band_gap_eV": 0.0}, "structure": {"cell": {"a": 7.716, "b": 8.544, "c": 13.641, "beta": 124.33}, "sites": [["Ba", "4e", 0.1591, 0.1781, 0.4539], ["Ba", "4e", 0.2828, 0.7112, 0.454], ["Ba", "4e", 0.358, 0.0277, 0.2664], ["Pd", "2a", 0, 0, 0], ["Sb", "4e", 0.2155, 0.0809, 0.7511], ["N", "2d", 0.5, 0, 0.5]], "relaxed_in": "r²SCAN+rVV10", "starting_structure": "a calculated one from the Alexandria database"}, "ground_state": {"method": "r²SCAN+rVV10", "program": "dft", "energy_above_hull_meV_per_atom": 104, "band_gap_eV": 0.0, "band_gap_with_spin_orbit_eV": 0.0, "magnetic_order": "ferromagnetic"}, "notes_on_the_results": {"notes": ["The bands touch, cross or nearly do, so any gap is under 0.05 eV.", "The band edges aren't followed once the gap has closed, so how far the bands overlap or have crossed is unknown.", "It isn't counted as a half-metal in HSE06: the minority spin has a gap of 1.12 eV, but the Fermi level lies at or beyond its upper edge.", "The remaining notes are on the crystal's structure and ground state.", "DFT often gives a metal weak moments that the real one lacks, so this one's may not be real."]}, "run_times": {"this_property": ["HSE06 single point with band energies (20 atoms, 18 k-points, bands at 11 k-points, spin-polarised): 2.1 min on 32 vCPUs (Intel Xeon).", "PBEsol+U single point (20 atoms, 4 k-points, spin-polarised): 22 s on 4 vCPUs (Intel Xeon).", "HSE06 single point (20 atoms, 18 k-points, spin-polarised): 1.7 min on 32 vCPUs (Intel Xeon).", "Together these used 2.1 vCPU-hours."]}}